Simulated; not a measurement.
{"material": "amorphous SiO₂/largely crystalline HfO₂ with an oxide layer of 75% Zr and 25% Hg", "family": "dipole layers between amorphous silica and largely crystalline hafnia", "design": {"dopant": "Zr", "codopant": "Hg", "share": 25}, "added_cations_1e14_per_cm2": {"Hg": 1.81, "Zr": 5.44}, "method": "Learned potentials made this structure. NEP89 quenched the two films, and PET-MAD relaxed them, and then, with every mass set to 25 u, melted the middle of the stack at 5000 K, held it at 3200 K for 4.5 ps, cooled it to 1400 K in 9 ps and then to 100 K, and relaxed it. r²SCAN at 500 eV (PAW, Γ point, dipole correction) then relaxed it for up to 12 steps, towards 0.12 eV/Å. Atoms tagged 0 stayed where the potentials put them, and those tagged 2 moved as one body. The undoped stacks' and crystalline oxides' values were calculated beforehand in the DFT code, with the same PAW files. A threshold shift is the vacuum step of a blank, which is the same stack with a layer of HfO₂, less this stack's.", "check_against_measurements": "This method missed its check: for six elements, differences between mean shifts were 0.32 V off, where 0.25 was allowed and predicting no change gives 0.44. That supports a large change's direction, and not its size. The other quantities are unchecked. No measured shift was compared for Hg. No measured shift was compared for Zr.", "limits": "There is no silicon channel, gate metal or fixed charge, and the layer was put at the interface by hand. The potentials have no explicit long-range electrostatics. PET-MAD's energies favour large dipoles more than r²SCAN's do, so it probably exaggerates differences between layers. The slab's free faces can set its gap. The melt's height is fixed by an assumed volume for each oxide, which the added thickness mostly repeats.", "note": "This is one small glass. Its step scatters from glass to glass by 0.6 to 1.2 V, depending on the layer, so only the mean of many is a prediction. A state's shares are as the DFT code divides it among the atoms, and another division would give other shares.", "zero_of_the_shifts": "The blank only adds HfO₂ to HfO₂, which should shift nothing, yet its vacuum step lies 0.26 ± 0.05 V from that of the stack with no layer, for an unknown cause. So the zero of these shifts is unsure by about that much, and those from the blank were mostly more negative than the measured ones.", "threshold_shift_of_all_cells_V": {"mean": -0.465, "standard_error": 0.078, "cells": 104, "mean_from_the_stack_with_no_layer": -0.166}, "r2SCAN": {"vacuum_step_hafnia_less_silica_eV": -0.723, "slab_gap_eV": 2.278, "highest_filled_state_shares": {"Si": 0.0, "O": 0.95, "Hf": 0.05, "Zr": 0.0, "Hg": 0.0}, "lowest_empty_state_shares": {"Si": 0.04, "O": 0.48, "Hf": 0.0, "Zr": 0.02, "Hg": 0.46}, "threshold_shift_V": -0.82, "largest_force_left_eV_per_angstrom": 0.045, "dopants": {"Hg": {"effective_coordination_number": 2.79, "oxygen_bond_angstrom": 2.14, "share_of_its_oxygens_on_Si": 0.67, "share_of_its_oxygens_on_Hf": 0.0}, "Zr": {"effective_coordination_number": 5.29, "oxygen_bond_angstrom": 2.081, "share_of_its_oxygens_on_Si": 0.27, "share_of_its_oxygens_on_Hf": 0.65}}, "Si_O_Si_bridges": 41, "oxygens_on_one_Si": 14, "O_O_bonds": 0}, "structure_from_the_learned_potentials": {"cell_angstrom": [10.5, 10.5, 29.0], "elements": "Si O Si Si Si O O O O Si O O Si O O O O O Si O O Si O O Si Si O Si O Si O O O O Si O O Si O Si O O O Si Si O Si Si Si O Si O O O Si O O O O O O O O Si O O O O O Si O O Hf O Hf O O O O O O Hf O O O Hf Hf O Hf O O Hf Hf Hf O O Hf O Hf O O Hf Hf Hf O Hf O O O Hf O O Hf Hf Hf O O O O O O Hf O O Hf O O O O O O O O O O Hf O O Hf Hf O O O O O O O O Zr O Zr O O O Zr Zr O Zr O O O Hg O Zr O Hg", "tags": "0000100111000100000111001101100111011011100001101100001110011011110010002212121222122121222221112111211221222211221221211221112222211111121111111111111111111111111111", "positions_angstrom": [[8.664, 9.329, 6.236], [10.185, 8.838, 6.176], [7.684, 6.596, 6.089], [7.259, 2.282, 8.515], [5.426, 8.478, 13.316], [2.057, 10.131, 6.157], [5.978, 1.662, 7.722], [2.563, 6.491, 11.904], [5.021, 7.172, 12.411], [2.775, 2.368, 9.118], [9.453, 3.037, 5.243], [3.985, 9.291, 7.633], [4.941, 5.082, 6.263], [9.954, 10.2, 9.664], [10.035, 4.465, 7.492], [1.264, 8.725, 8.221], [8.048, 9.364, 7.756], [1.68, 3.224, 8.289], [7.469, 8.053, 8.556], [4.057, 1.212, 11.359], [3.686, 7.52, 9.876], [5.238, 9.822, 15.959], [6.226, 5.941, 5.746], [8.746, 0.332, 5.626], [5.181, 4.391, 9.238], [4.043, 6.608, 11.204], [8.416, 2.32, 7.4], [9.156, 0.944, 10.366], [4.137, 3.175, 9.292], [5.539, 1.998, 6.176], [4.389, 0.881, 5.905], [0.106, 7.025, 13.023], [0.67, 7.949, 10.669], [7.724, 1.238, 9.656], [3.386, 0.126, 6.947], [1.968, 2.413, 10.586], [0.483, 4.74, 9.996], [2.026, 5.938, 6.11], [9.132, 0.809, 11.966], [5.211, 0.097, 11.336], [6.692, 3.707, 9.178], [6.88, 1.986, 5.253], [7.811, 8.13, 5.488], [4.512, 8.522, 8.934], [0.859, 4.606, 8.406], [9.922, 2.36, 10.038], [0.553, 3.228, 10.751], [1.22, 8.806, 6.6], [1.066, 3.002, 13.607], [4.841, 5.318, 10.561], [9.922, 4.499, 5.863], [8.8, 5.603, 5.467], [1.813, 5.718, 7.711], [5.887, 7.891, 8.415], [1.35, 7.602, 12.176], [1.372, 1.405, 13.358], [6.574, 0.57, 11.978], [4.932, 5.23, 7.866], [3.539, 5.602, 5.644], [1.922, 10.188, 10.376], [0.054, 3.382, 14.791], [0.9, 5.006, 5.346], [5.096, 9.692, 9.999], [0.798, 9.277, 9.687], [7.979, 7.962, 10.07], [4.53, 9.667, 12.595], [4.967, 3.49, 5.952], [1.839, 7.519, 5.857], [1.927, 8.958, 12.818], [8.409, 1.913, 5.829], [7.998, 6.759, 7.704], [3.024, 1.074, 8.19], [6.278, 5.015, 22.232], [7.389, 3.265, 21.941], [3.68, 4.143, 15.224], [10.11, 10.263, 21.744], [7.045, 8.788, 13.275], [7.72, 1.516, 23.755], [8.34, 7.62, 15.729], [4.911, 1.513, 23.707], [10.11, 3.258, 21.739], [3.613, 10.262, 23.33], [1.588, 10.311, 18.459], [2.141, 10.262, 21.938], [7.391, 10.268, 21.942], [2.483, 0.258, 12.159], [1.026, 1.512, 22.22], [2.925, 5.299, 16.557], [1.028, 8.513, 22.223], [2.469, 8.514, 23.753], [2.468, 1.515, 23.746], [8.865, 3.263, 23.328], [1.027, 5.011, 22.221], [10.046, 6.513, 19.65], [9.816, 9.411, 17.39], [8.023, 3.713, 16.664], [6.278, 8.517, 22.23], [6.106, 0.537, 15.262], [7.239, 4.962, 18.284], [8.046, 9.893, 19.134], [4.862, 10.266, 21.747], [4.886, 6.715, 19.517], [2.162, 4.92, 18.317], [8.865, 10.265, 23.33], [7.722, 5.014, 23.757], [0.086, 10.115, 15.606], [10.163, 1.514, 23.7], [4.912, 5.014, 23.706], [2.14, 6.763, 21.939], [6.275, 1.516, 22.23], [6.318, 1.684, 20.178], [0.686, 1.496, 20.191], [3.614, 6.762, 23.331], [3.611, 3.263, 23.33], [10.12, 10.428, 19.37], [10.108, 6.762, 21.74], [4.911, 8.512, 23.703], [3.295, 7.506, 18.631], [2.468, 5.012, 23.752], [4.089, 2.415, 16.049], [4.442, 0.962, 18.768], [8.867, 6.763, 23.331], [7.721, 8.519, 23.757], [1.42, 8.698, 15.948], [4.755, 3.078, 19.529], [6.047, 6.51, 17.9], [4.86, 6.763, 21.747], [10.163, 5.011, 23.696], [4.86, 3.263, 21.748], [2.14, 3.264, 21.935], [10.163, 8.508, 23.699], [5.861, 8.473, 20.108], [0.881, 4.946, 20.115], [8.422, 6.938, 18.597], [9.498, 9.542, 13.954], [6.022, 10.351, 19.417], [0.361, 8.451, 19.864], [7.39, 6.766, 21.947], [10.205, 3.174, 19.594], [7.965, 8.487, 17.507], [5.616, 4.265, 14.957], [8.935, 0.971, 15.557], [1.044, 1.262, 16.274], [5.108, 8.537, 14.916], [0.511, 3.711, 17.807], [5.867, 3.424, 17.893], [8.072, 6.077, 12.68], [6.167, 4.936, 20.049], [6.281, 2.642, 15.879], [3.725, 4.998, 19.6], [1.682, 8.359, 17.864], [3.76, 10.194, 16.446], [2.482, 3.762, 13.732], [0.754, 6.52, 18.06], [7.892, 0.466, 13.509], [2.831, 1.176, 17.453], [2.922, 2.949, 18.532], [8.77, 7.65, 13.824], [9.386, 1.715, 18.438], [7.38, 2.428, 14.036], [6.124, 9.476, 17.346], [9.223, 6.402, 10.716], [0.279, 3.57, 12.277], [9.786, 2.599, 16.459], [8.842, 4.673, 19.519], [7.783, 4.221, 13.287]]}, "structure_after_r2SCAN": {"cell_angstrom": [10.5, 10.5, 29.0], "elements": "Si O Si Si Si O O O O Si O O Si O O O O O Si O O Si O O Si Si O Si O Si O O O O Si O O Si O Si O O O Si Si O Si Si Si O Si O O O Si O O O O O O O O Si O O O O O Si O O Hf O Hf O O O O O O Hf O O O Hf Hf O Hf O O Hf Hf Hf O O Hf O Hf O O Hf Hf Hf O Hf O O O Hf O O Hf Hf Hf O O O O O O Hf O O Hf O O O O O O O O O O Hf O O Hf Hf O O O O O O O O Zr O Zr O O O Zr Zr O Zr O O O Hg O Zr O Hg", "tags": "0000100111000100000111001101100111011011100001101100001110011011110010002212121222122121222221112111211221222211221221211221112222211111121111111111111111111111111111", "positions_angstrom": [[8.664, 9.329, 6.236], [10.185, 8.838, 6.176], [7.684, 6.596, 6.089], [7.259, 2.282, 8.515], [5.428, 8.114, 13.187], [2.057, 10.131, 6.157], [5.978, 1.662, 7.722], [2.451, 6.21, 11.647], [4.915, 6.887, 12.287], [2.78, 2.366, 9.105], [9.453, 3.037, 5.243], [3.985, 9.291, 7.633], [4.941, 5.082, 6.263], [9.91, 10.1, 9.567], [10.035, 4.465, 7.492], [1.264, 8.725, 8.221], [8.048, 9.364, 7.756], [1.68, 3.224, 8.289], [7.469, 8.053, 8.556], [4.007, 1.022, 11.572], [3.672, 7.462, 9.802], [5.269, 9.188, 15.84], [6.226, 5.941, 5.746], [8.746, 0.332, 5.626], [5.191, 4.322, 9.18], [3.947, 6.44, 11.06], [8.416, 2.32, 7.4], [9.161, 0.841, 10.312], [4.198, 3.073, 9.222], [5.539, 1.998, 6.176], [4.389, 0.881, 5.905], [0.009, 6.56, 12.749], [0.575, 7.809, 10.565], [7.716, 1.237, 9.661], [3.386, 0.126, 6.947], [2.024, 2.446, 10.565], [0.413, 4.662, 9.983], [2.026, 5.938, 6.11], [9.168, 0.587, 11.894], [5.177, -0.06, 11.426], [6.73, 3.716, 9.147], [6.88, 1.986, 5.253], [7.811, 8.13, 5.488], [4.512, 8.522, 8.934], [0.859, 4.606, 8.406], [9.979, 2.219, 9.973], [0.554, 3.13, 10.717], [1.22, 8.806, 6.6], [0.986, 2.674, 13.505], [4.799, 5.192, 10.477], [9.922, 4.499, 5.863], [8.8, 5.603, 5.467], [1.813, 5.718, 7.711], [5.887, 7.891, 8.415], [1.242, 7.286, 12.012], [1.281, 1.1, 13.19], [6.593, 0.319, 11.98], [4.932, 5.23, 7.866], [3.539, 5.602, 5.644], [1.851, 10.084, 10.43], [0.011, 2.877, 14.752], [0.9, 5.006, 5.346], [5.033, 9.661, 10.015], [0.746, 9.186, 9.686], [8.01, 7.886, 10.056], [4.542, 9.379, 12.607], [4.967, 3.49, 5.952], [1.839, 7.519, 5.857], [1.86, 8.564, 12.776], [8.409, 1.913, 5.829], [7.998, 6.759, 7.704], [3.024, 1.074, 8.19], [6.312, 4.118, 22.032], [7.423, 2.368, 21.741], [3.703, 3.534, 15.059], [10.145, 9.366, 21.544], [7.042, 8.377, 13.057], [7.754, 0.619, 23.555], [8.308, 7.04, 15.48], [4.945, 0.616, 23.507], [10.144, 2.361, 21.539], [3.647, 9.365, 23.13], [1.554, 9.484, 18.206], [2.175, 9.365, 21.738], [7.425, 9.37, 21.742], [2.473, -0.102, 12.239], [1.06, 0.615, 22.02], [3.024, 4.582, 16.499], [1.062, 7.615, 22.023], [2.503, 7.616, 23.553], [2.502, 0.618, 23.546], [8.899, 2.365, 23.128], [1.062, 4.114, 22.021], [10.1, 5.636, 19.454], [9.772, 8.555, 17.233], [8.049, 2.956, 16.578], [6.312, 7.62, 22.03], [6.115, -0.071, 15.18], [7.3, 4.164, 18.149], [8.035, 9.011, 18.965], [4.896, 9.368, 21.547], [4.907, 5.894, 19.328], [2.181, 4.024, 18.171], [8.899, 9.368, 23.13], [7.756, 4.116, 23.557], [0.046, 9.273, 15.48], [10.197, 0.616, 23.5], [4.946, 4.117, 23.506], [2.174, 5.865, 21.739], [6.309, 0.619, 22.03], [6.348, 0.815, 19.97], [0.695, 0.605, 19.99], [3.648, 5.864, 23.131], [3.645, 2.365, 23.13], [10.11, 9.546, 19.175], [10.142, 5.864, 21.54], [4.946, 7.615, 23.503], [3.408, 6.858, 18.481], [2.502, 4.115, 23.552], [4.002, 1.77, 15.826], [4.427, 0.134, 18.582], [8.902, 5.866, 23.131], [7.756, 7.622, 23.557], [1.402, 7.868, 15.772], [4.788, 2.221, 19.352], [6.139, 5.758, 17.739], [4.894, 5.866, 21.546], [10.197, 4.114, 23.496], [4.894, 2.366, 21.548], [2.174, 2.367, 21.735], [10.198, 7.611, 23.499], [5.939, 7.588, 19.922], [0.912, 4.052, 19.924], [8.544, 6.027, 18.297], [9.533, 8.938, 13.706], [5.976, 9.494, 19.257], [0.401, 7.581, 19.66], [7.424, 5.869, 21.747], [10.204, 2.276, 19.414], [7.903, 7.63, 17.372], [5.642, 3.619, 14.81], [8.928, 0.196, 15.402], [1.016, 0.441, 16.029], [5.191, 7.943, 14.773], [0.555, 2.801, 17.638], [5.857, 2.644, 17.715], [7.964, 5.522, 12.431], [6.197, 4.079, 19.864], [6.262, 1.987, 15.744], [3.757, 4.176, 19.404], [1.724, 7.511, 17.682], [3.755, 9.517, 16.219], [2.402, 3.425, 13.613], [0.85, 5.654, 17.904], [8.008, -0.037, 13.399], [2.778, 0.405, 17.256], [2.939, 2.094, 18.412], [8.667, 7.098, 13.575], [9.377, 0.858, 18.247], [7.556, 1.905, 14.041], [6.103, 8.732, 17.197], [9.061, 6.121, 10.495], [0.183, 3.357, 12.244], [9.774, 1.822, 16.278], [8.886, 3.822, 19.37], [7.788, 3.674, 13.15]]}, "run_times": ["melt and quench of 2 cells with the learned potential PET-MAD, 64 runs (166 atoms): 2,075 to 6,027 s each on 4 vCPUs (AMD EPYC, Intel Xeon).", "r²SCAN relaxation, 120 runs (166 atoms): 161 to 1,134 s each on 16 vCPUs (AMD EPYC, Intel Xeon).", "HSE06 single point, 3 runs (166 atoms): 475 to 554 s each on 16 vCPUs (AMD EPYC)."]}